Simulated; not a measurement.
{"material": "Mg(0001) on CaF₂(111) (fluorite structure)", "family": "metal films on oxides and halides", "design": {"metal": "Mg(0001)", "substrate": "CaF2(111)"}, "interface": "Mg(0001) on CaF₂(111) (fluorite structure)", "metal_structure": "hcp", "model": "A clean film on a clean face, at 0 K. It is strained to a common cell with at least six of its atoms to a layer, and never to a smaller one or a multiple of that, even where the two lattices match, so it usually meets the face at many different sites. The work of adhesion is the work to part them, or twice the metal's surface energy if that is less. The contact angle follows from it by the Young–Dupré equation.", "method": "r²SCAN+rVV10 with PAW at 450 eV, in the DFT code. The learned potential PET-MAD searched for the face's reconstruction and the film's placing, and DFT relaxed the lowest that it found, with the ceramic's lower half held and the film's outer layers rigid. There is no dipole correction. Each material's crystal and surface energy, and an insulator's band edges, were calculated once beforehand, and aren't among this design's timed runs.", "check_against_measurements": {"summary": "The work of adhesion was compared with published wetting, mostly read at second hand (Harding 1970, Ogino 1973, Li 1992, Gladkikh 2015, and others). Nearly all is of liquid drops, whose works were divided by 0.78, the median ratio of the liquids' measured tensions to the calculated surface energies. On 46 pairs, changes were 0.73 J/m² off, against 0.84 for predicting none, but changes of substrate alone were no better than predicting none, and Fe, Co and Ni on silica came out about 1 J/m² too low. So the least change is supported only for a change of metal. A single contact angle, fitted to all pairs, does better, at 0.60. Pairs that reacted in the laboratory were left out, though some are allowed here, such as Ti on MgO. The angle was not scored, and the height and the barrier are unchecked. Three pairs that were found later, on Y₂O₃ and BaTiO₃, were missed by 0.4 to 0.6 J/m², and leave those figures nearly as they are. Only 16 of the listed crystals were compared, so the rest are unchecked, as are films of Sb, Bi and compounds.", "properties": {"work of adhesion": {"bar": "missed, with an error in a change of 0.73 J/m² where at most 0.45 was allowed, and 73% of signs right where 80% were needed", "least_change_taken_as_resolved": "0.8 J/m²"}}, "failed": {"a work of adhesion's change between two substrates": "an error in a change of 0.68 J/m², against a bar of 0.45 and 0.60 for predicting no change"}}, "work_of_adhesion_J_per_m2": 0.27, "work_to_part_J_per_m2": 0.27, "work_to_part_before_sides_relax_J_per_m2": 0.51, "work_to_part_by_PET_MAD_J_per_m2": 0.36, "contact_angle_degrees": 126, "metal_surface_energy_J_per_m2": 0.66, "ceramic_surface_energy_mean_of_both_faces_J_per_m2": 0.6, "first_layer_above_highest_ceramic_atom_angstrom": 2.34, "first_layer_to_nearest_ceramic_atom": {"Mg–F": {"least_angstrom": 2.14, "mean_angstrom": 2.84}, "Mg–Ca": {"least_angstrom": 3.49, "mean_angstrom": 3.67}}, "area_angstrom2": 114.3, "film_principal_strains": [0.0009, 0.0009], "angle_as_laid_between_film_shortest_in_plane_bond_and_face_shortest_repeat_degrees": 13.9, "k_mesh": [3, 3, 1], "electron_barrier_with_HSE06_edges_eV": 2.29, "ceramic_HSE06_gap_on_its_mesh_eV": 9.53, "barrier_range_over_the_middle_atoms_eV": 0.18, "barrier_definition": "The bulk's HSE06 conduction edge, lined up on the electrostatic potential at the slab's middle atoms, less the slab's r²SCAN+rVV10 Fermi level. The range is the span of those atoms' line-ups. That span is between single sites of a thin, relaxed slab, and isn't the mean's error. In 101 test designs the innermost atoms alone moved the mean by at most about 0.25 eV.", "bulk_HSE06_and_r2SCAN_edges_seconds_on_16_CPUs": 4, "structure_relaxed_by_PET_MAD": {"cell_angstrom": [[11.489, 0.0, 0.0], [5.745, 9.95, 0.0], [0.0, 0.0, 29.35]], "elements": ["F", "F", "F", "F", "F", "F", "F", "F", "F", "Ca", "Ca", "Ca", "Ca", "Ca", "Ca", "Ca", "Ca", "Ca", "F", "F", "F", "F", "F", "F", "F", "F", "F", "F", "F", "F", "F", "F", "F", "F", "F", "F", "Ca", "Ca", "Ca", "Ca", "Ca", "Ca", "Ca", "Ca", "Ca", "F", "F", "F", "F", "F", "F", "F", "F", "F", "F", "F", "F", "F", "F", "F", "F", "F", "F", "Ca", "Ca", "Ca", "Ca", "Ca", "Ca", "Ca", "Ca", "Ca", "F", "F", "F", "F", "F", "F", "F", "F", "F", "Mg", "Mg", "Mg", "Mg", "Mg", "Mg", "Mg", "Mg", "Mg", "Mg", "Mg", "Mg", "Mg", "Mg", "Mg", "Mg", "Mg", "Mg", "Mg", "Mg", "Mg", "Mg", "Mg", "Mg", "Mg", "Mg", "Mg", "Mg", "Mg", "Mg", "Mg", "Mg", "Mg", "Mg", "Mg", "Mg", "Mg", "Mg", "Mg", "Mg", "Mg", "Mg", "Mg", "Mg", "Mg", "Mg", "Mg", "Mg", "Mg", "Mg", "Mg", "Mg"], "positions_angstrom": [[3.834, 2.212, 5.5], [5.749, 5.528, 5.5], [7.664, 8.845, 5.5], [7.664, 2.212, 5.5], [9.579, 5.528, 5.5], [11.494, 8.845, 5.5], [11.494, 2.212, 5.5], [13.409, 5.528, 5.5], [15.324, 8.845, 5.5], [1.916, 1.104, 6.313], [3.831, 4.42, 6.313], [5.746, 7.737, 6.313], [5.746, 1.104, 6.313], [7.661, 4.42, 6.313], [9.576, 7.737, 6.313], [9.576, 1.104, 6.313], [11.491, 4.42, 6.313], [13.406, 7.737, 6.313], [5.747, 9.95, 7.116], [1.917, 3.316, 7.116], [3.832, 6.633, 7.116], [9.577, 9.95, 7.116], [5.747, 3.316, 7.116], [7.662, 6.633, 7.116], [13.407, 9.95, 7.116], [9.577, 3.316, 7.116], [11.492, 6.633, 7.116], [1.916, 1.105, 8.659], [3.83, 4.422, 8.659], [5.745, 7.739, 8.659], [5.745, 1.105, 8.659], [7.66, 4.422, 8.659], [9.575, 7.739, 8.659], [9.575, 1.105, 8.659], [11.49, 4.422, 8.659], [13.405, 7.739, 8.659], [0.0, 0.0, 9.454], [1.915, 3.317, 9.454], [3.83, 6.633, 9.454], [3.83, 0.0, 9.454], [5.745, 3.317, 9.454], [7.66, 6.633, 9.454], [7.66, 0.0, 9.454], [9.574, 3.317, 9.454], [11.489, 6.633, 9.454], [3.816, 2.258, 10.366], [5.712, 5.504, 10.359], [7.653, 8.823, 10.298], [7.707, 2.243, 10.352], [9.601, 5.528, 10.297], [11.474, 8.869, 10.295], [11.498, 2.155, 10.351], [13.45, 5.511, 10.362], [15.271, 8.866, 10.348], [17.224, 9.806, 11.937], [13.277, 3.298, 12.025], [15.351, 6.748, 12.007], [9.501, 9.961, 11.863], [5.826, 3.245, 11.994], [7.695, 6.568, 11.854], [13.294, 10.025, 11.931], [9.705, 3.378, 11.949], [11.537, 6.703, 11.847], [3.771, 2.238, 12.662], [5.759, 5.472, 12.657], [7.663, 8.748, 12.582], [7.753, 2.268, 12.672], [9.66, 5.58, 12.578], [11.41, 8.898, 12.578], [11.485, 2.073, 12.665], [13.451, 5.572, 12.659], [15.213, 8.905, 12.666], [1.826, 0.868, 13.662], [3.832, 4.428, 13.289], [6.055, 7.488, 13.76], [5.419, 0.999, 13.734], [7.921, 4.471, 13.675], [9.582, 7.738, 13.571], [9.567, 1.102, 13.357], [11.556, 4.88, 13.788], [13.24, 7.952, 13.679], [12.89, 8.366, 15.766], [15.844, 9.346, 16.321], [16.592, 12.373, 16.323], [17.455, 15.256, 15.784], [18.919, 10.316, 15.758], [19.776, 13.195, 16.242], [20.695, 16.124, 16.253], [22.169, 10.824, 15.751], [22.769, 13.857, 16.25], [23.637, 17.097, 15.771], [25.088, 11.503, 16.325], [25.695, 14.541, 15.772], [21.076, 7.767, 15.731], [18.842, 16.677, 18.628], [16.258, 7.494, 18.728], [17.158, 10.589, 18.751], [17.991, 13.659, 18.73], [19.325, 8.297, 18.472], [20.24, 11.309, 18.621], [21.088, 14.392, 18.792], [22.436, 9.021, 18.471], [23.278, 12.077, 18.73], [24.186, 15.196, 18.621], [14.02, 9.754, 18.754], [14.865, 12.889, 18.752], [27.249, 15.916, 18.468], [12.698, 8.525, 21.287], [15.791, 9.29, 21.287], [16.675, 12.352, 21.287], [17.558, 15.413, 21.287], [18.884, 10.056, 21.287], [19.768, 13.117, 21.287], [20.652, 16.179, 21.287], [21.977, 10.821, 21.287], [22.861, 13.883, 21.287], [23.745, 16.944, 21.287], [25.071, 11.586, 21.287], [25.954, 14.648, 21.287], [21.094, 7.76, 21.287], [18.884, 16.689, 23.85], [16.233, 7.504, 23.85], [17.116, 10.566, 23.85], [18.0, 13.628, 23.85], [19.326, 8.27, 23.85], [20.21, 11.331, 23.85], [21.094, 14.393, 23.85], [22.419, 9.035, 23.85], [23.303, 12.097, 23.85], [24.187, 15.158, 23.85], [14.023, 9.8, 23.85], [14.907, 12.862, 23.85], [27.28, 15.924, 23.85]]}, "structure_relaxed_by_DFT": {"cell_angstrom": [[11.489, 0.0, 0.0], [5.745, 9.95, 0.0], [0.0, 0.0, 29.35]], "elements": ["F", "F", "F", "F", "F", "F", "F", "F", "F", "Ca", "Ca", "Ca", "Ca", "Ca", "Ca", "Ca", "Ca", "Ca", "F", "F", "F", "F", "F", "F", "F", "F", "F", "F", "F", "F", "F", "F", "F", "F", "F", "F", "Ca", "Ca", "Ca", "Ca", "Ca", "Ca", "Ca", "Ca", "Ca", "F", "F", "F", "F", "F", "F", "F", "F", "F", "F", "F", "F", "F", "F", "F", "F", "F", "F", "Ca", "Ca", "Ca", "Ca", "Ca", "Ca", "Ca", "Ca", "Ca", "F", "F", "F", "F", "F", "F", "F", "F", "F", "Mg", "Mg", "Mg", "Mg", "Mg", "Mg", "Mg", "Mg", "Mg", "Mg", "Mg", "Mg", "Mg", "Mg", "Mg", "Mg", "Mg", "Mg", "Mg", "Mg", "Mg", "Mg", "Mg", "Mg", "Mg", "Mg", "Mg", "Mg", "Mg", "Mg", "Mg", "Mg", "Mg", "Mg", "Mg", "Mg", "Mg", "Mg", "Mg", "Mg", "Mg", "Mg", "Mg", "Mg", "Mg", "Mg", "Mg", "Mg", "Mg", "Mg", "Mg", "Mg"], "positions_angstrom": [[3.834, 2.212, 5.5], [5.749, 5.528, 5.5], [7.664, 8.845, 5.5], [7.664, 2.212, 5.5], [9.579, 5.528, 5.5], [11.494, 8.845, 5.5], [11.494, 2.212, 5.5], [13.409, 5.528, 5.5], [15.324, 8.845, 5.5], [1.916, 1.104, 6.313], [3.831, 4.42, 6.313], [5.746, 7.737, 6.313], [5.746, 1.104, 6.313], [7.661, 4.42, 6.313], [9.576, 7.737, 6.313], [9.576, 1.104, 6.313], [11.491, 4.42, 6.313], [13.406, 7.737, 6.313], [5.747, 9.95, 7.116], [1.917, 3.316, 7.116], [3.832, 6.633, 7.116], [9.577, 9.95, 7.116], [5.747, 3.316, 7.116], [7.662, 6.633, 7.116], [13.407, 9.95, 7.116], [9.577, 3.316, 7.116], [11.492, 6.633, 7.116], [1.916, 1.105, 8.659], [3.83, 4.422, 8.659], [5.745, 7.739, 8.659], [5.745, 1.105, 8.659], [7.66, 4.422, 8.659], [9.575, 7.739, 8.659], [9.575, 1.105, 8.659], [11.49, 4.422, 8.659], [13.405, 7.739, 8.659], [0.0, 0.0, 9.454], [1.915, 3.317, 9.454], [3.83, 6.633, 9.454], [3.83, 0.0, 9.454], [5.745, 3.317, 9.454], [7.66, 6.633, 9.454], [7.66, 0.0, 9.454], [9.574, 3.317, 9.454], [11.489, 6.633, 9.454], [3.817, 2.23, 10.273], [5.736, 5.509, 10.273], [7.662, 8.828, 10.236], [7.696, 2.22, 10.272], [9.59, 5.54, 10.236], [11.473, 8.852, 10.235], [11.48, 2.175, 10.272], [13.428, 5.53, 10.272], [15.296, 8.871, 10.272], [17.259, 9.859, 11.823], [13.301, 3.301, 11.826], [15.357, 6.735, 11.828], [9.528, 9.951, 11.779], [5.814, 3.241, 11.824], [7.688, 6.595, 11.778], [13.314, 9.977, 11.82], [9.652, 3.386, 11.821], [11.515, 6.679, 11.78], [3.754, 2.228, 12.593], [5.776, 5.454, 12.595], [7.658, 8.784, 12.552], [7.698, 2.224, 12.631], [9.632, 5.557, 12.554], [11.441, 8.883, 12.552], [11.479, 2.169, 12.63], [13.46, 5.59, 12.592], [15.291, 8.876, 12.63], [1.863, 0.97, 13.494], [3.832, 4.424, 13.087], [5.919, 7.556, 13.57], [5.511, 1.061, 13.56], [7.803, 4.444, 13.486], [9.579, 7.743, 13.422], [9.574, 1.108, 13.166], [11.572, 4.668, 13.576], [13.316, 7.86, 13.496], [12.863, 8.328, 15.688], [15.819, 9.341, 16.25], [16.595, 12.35, 16.254], [17.425, 15.205, 15.63], [18.944, 10.301, 15.685], [19.784, 13.181, 16.182], [20.684, 16.115, 16.185], [22.196, 10.814, 15.633], [22.776, 13.865, 16.185], [23.615, 17.132, 15.635], [25.088, 11.516, 16.252], [25.687, 14.578, 15.7], [21.077, 7.749, 15.599], [18.836, 16.677, 18.577], [16.258, 7.488, 18.662], [17.157, 10.575, 18.685], [17.988, 13.66, 18.662], [19.326, 8.284, 18.438], [20.233, 11.299, 18.576], [21.085, 14.39, 18.731], [22.423, 9.018, 18.44], [23.269, 12.073, 18.664], [24.19, 15.196, 18.577], [14.005, 9.752, 18.686], [14.865, 12.894, 18.685], [27.255, 15.919, 18.441], [12.693, 8.525, 21.196], [15.786, 9.29, 21.196], [16.67, 12.352, 21.196], [17.554, 15.414, 21.196], [18.88, 10.056, 21.196], [19.764, 13.117, 21.196], [20.647, 16.179, 21.196], [21.973, 10.821, 21.196], [22.857, 13.883, 21.196], [23.741, 16.944, 21.196], [25.066, 11.586, 21.196], [25.95, 14.648, 21.196], [21.089, 7.76, 21.196], [18.88, 16.689, 23.759], [16.228, 7.504, 23.759], [17.112, 10.566, 23.759], [17.996, 13.628, 23.759], [19.322, 8.27, 23.759], [20.206, 11.331, 23.759], [21.089, 14.393, 23.759], [22.415, 9.035, 23.759], [23.299, 12.097, 23.759], [24.183, 15.158, 23.759], [14.019, 9.801, 23.759], [14.903, 12.862, 23.759], [27.276, 15.924, 23.759]]}, "run_times": ["search of a film's placings with PET-MAD (133 atoms): 65 s on 16 vCPUs (AMD EPYC).", "r²SCAN+rVV10 relaxation of a slab, 5 runs (52 to 133 atoms): 39 to 1,816 s each on 16 vCPUs (AMD EPYC, Intel Xeon).", "r²SCAN+rVV10 levels of a slab (133 atoms): 122 s on 16 vCPUs (Intel Xeon)."]}